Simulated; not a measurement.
{"fragment": "CO", "formula": "CO", "covered_by": "Si*, 24 in the cell, or 15.7 a nm²", "face": "TaSi₂(10-12)", "about": "Part of a network of reactions for the thermal atomic layer deposition of TaSi2 on itself. The slab was cut from the crystal at rev-vdW-DF2's lattice (a = 4.800, c = 6.586 Å), and is 7.6 Å thick, with its lowest 52% of atoms held and Si outermost. In rev-vdW-DF2 it had the lowest surface energy of 24 endings of 6 low-index faces that aren't polar, each in its smallest cell, at chemical potentials midway between those of the film's equilibria with its two neighbouring solids. In rev-vdW-DF2's tests of this slab with Cl, CO and an adatom, a finer k-mesh than the energies' moved an energy of adsorption by up to 0.009 eV (0.6%), a wider cell (where the site was the same) by 0.01 eV (0.7%), and more held layers by 0.06 eV (3.8%), where the percentages are of those energies' mean size.", "method": "Plane-wave PAW DFT in our DFT code. rev-vdW-DF2 made the structures and vibrations, from starts that learned potentials proposed, and r²SCAN+rVV10, optB88-vdW and RPBE are single points on those structures. optB88-vdW is close kin to rev-vdW-DF2, so their agreement shows little. RPBE has no dispersion, so it binds large fragments too weakly, to the slab and to each other. A star marks what is adsorbed. Energies are electronic, with no zero-point energy unless they say so. PET-MAD ran with D3 dispersion. The slab is Ta27Si60, with its lowest 45 atoms held, in a cell of 1.53 nm² by 25 Å, with a dipole correction. Its k-mesh is 2×2 shifted for structures and 3×3 shifted for energies, which are extrapolated from a Gaussian smearing of 0.2 eV. Each energy had a search for lower electronic states. rev-vdW-DF2's also tested for a magnet, and the other methods have spin only where it found one. In a bond or a structure the slab's atoms are marked (s) and the layer's (l), and z is from the slab's highest atom under the layer alone. Atoms count as bonded within 1.22 times the sum of their covalent radii plus 0.1 Å, and hollows of different stacking aren't told apart. Wavenumbers are with the slab held still, so by the reduced mass the stretch of a bond to one of its atoms is too low, by up to about half where that atom is much the lighter. The layer is held still too, so the stretch of a heavy atom's bond to one of its light atoms can be several times too low. The layer serves as the surface. Its atoms stay near their places in the lowest arrangement found in which all touch the slab, and none of the slab's moves by over about 1.8 Å. Each energy is taken against that layer alone. Whatever the equation names is added to the whole layer. Whether such a layer would form, or last at a process's temperature, isn't tested here.", "the_layer_alone_in_rev-vdW-DF2": {"copies_by_their_bonds": {"Si to 1 Si": 7, "Si to 1 Si and 1 Ta": 4, "Si to 2 Si and 1 Ta": 4, "Si to 3 Si and 1 Ta": 3, "no bond to the slab": 2, "Si to 1 Si and 2 Ta": 2, "Si to 3 Si and 2 Ta": 1, "Si to 2 Si and 2 Ta": 1}, "contacts_of_bonding_length_between_copies": {"Si–Si": 36}, "it_rebuilds_the_face": "It moves atoms of the slab by up to about 1.6 Å."}, "known_errors": ["Against 9 binding energies of H, O and small molecules on Ru, Rh and Ir, derived from measurements, the mean absolute error was 0.33 eV (29% of the mean size) in rev-vdW-DF2, 0.49 (43%) in r²SCAN+rVV10, 0.33 (29%) in optB88-vdW and 0.29 (25%) in RPBE. In rev-vdW-DF2, all of them were too strong. RPBE's error is mostly that of NH₃ and two alkanes, which it binds too weakly or not at all. In rev-vdW-DF2, 7 differences between them of over 0.2 eV (0.61 on average) were 25% off, and 100% had the right sign. So rev-vdW-DF2 missed our pass mark (0.2 eV and 25%, with differences under 50% off and 85% right in sign). Trends between faces are barely tested. No measured case had a halogen, a precursor or a large ligand, or was on Mo or a compound.", "That check is of clean faces. Among spectators only two values were checked, water's binding among O on Ru and CO's barrier to burning among O on Rh (with 0.44 of a layer, against the measured 0.5), and the mean absolute error was 0.18 eV (20% of the mean size) in rev-vdW-DF2, 0.33 (37%) in r²SCAN+rVV10, 0.18 (21%) in optB88-vdW and 0.27 (30%) in RPBE. These are too few for a pass.", "A lower arrangement may exist. A fragment that is no step's reactant has seldom had such a start.", "Of 161 random states and tops on covered faces, a search twice as long from another seed found one lower by over 0.1 eV for 29 (18%), by 1.12 eV at most, and only a higher one for 25. It found one for 1 of the 2 that had none.", "In 14 random cases with no spin in the narrower cells, VASP's r²SCAN+rVV10 gave the saddles' heights over their two ends within 0.008 eV of this program's on average (1.0% of their mean size), and 0.04 eV at worst."], "search": "The learned potential PET-MAD relaxed 40 starts, and then 16 changes to the lowest. Another learned potential relaxed the lowest again, with more starts. DFT relaxed 5 of the proposed structures.", "reaction": "CO(g) → CO*", "its_energy_eV": {"covered": {"rev-vdW-DF2": -0.96, "r²SCAN+rVV10": -1.0, "optB88-vdW": -0.97, "RPBE": -0.6, "range": "0.40 eV, 45% of their mean size (0.04 eV without RPBE)", "signs": "agree"}, "clean": {"rev-vdW-DF2": -1.42, "r²SCAN+rVV10": -1.49, "optB88-vdW": -1.38, "RPBE": -1.03}}, "rise_from_the_clean_face_eV": {"rev-vdW-DF2": 0.47, "r²SCAN+rVV10": 0.49, "optB88-vdW": 0.41, "RPBE": 0.44, "range": "0.08 eV, 18% of their mean size (0.08 eV without RPBE)", "signs": "agree"}, "in_rev-vdW-DF2": {"bonded": "C to 2 Si", "bonded_on_the_clean_face": "C to 1 Ta", "bonds_to_the_slab_Å": {"C1–Si(l)": [1.99, 1.99]}, "own_bonds_Å": {"C1–O2": 1.2}, "bader_charge_e": -1.09, "bader_charges_e": {"C1": -0.04, "O2": -1.05}, "work_function_eV": {"the_layer_alone": 4.69, "with_it": 4.99}, "wavenumbers_cm-1": "50 195 327 419 559 1678", "structure_Å": "C1 0.00 0.00 3.24; O2 0.15 -0.19 4.42; Si(l) 0.34 1.62 2.13; Si(l) -0.85 -1.14 1.85"}, "doubts": ["Some of these results are doubtful; see the notes after them."], "notes_on_the_results": {"doubts": ["In rev-vdW-DF2 1 of 5 starts of CO* didn't stay as they were. The lowest of those moved an atom of the surface by 1.6 Å, 0.36 eV above the given state.", "The layer itself may not last. In rev-vdW-DF2 a structure of it in which a copy rose out of contact with the slab lay 0.34 eV lower, and was set aside."]}, "run_times": ["a search for a fragment's layers with the learned potential PET-MAD (120 atoms): 3,167 s on 16 vCPUs (AMD EPYC).", "anneals by molecular dynamics, and relaxations with a learned potential, and not DFT (111 atoms): 125 s on one shared H100.", "relaxations with a learned potential, and not DFT, 2 runs (111 to 113 atoms): 2 to 11 s each on one shared H100.", "rev-vdW-DF2 relaxation of a slab in our DFT code, 10 runs (111 to 113 atoms): 85 to 346 s each on 16 vCPUs (AMD EPYC, Intel Xeon).", "rev-vdW-DF2 single point on a slab in our DFT code, with a search for lower electronic states, 4 runs (111 to 113 atoms): 102 to 619 s each on 16 vCPUs (AMD EPYC, Intel Xeon).", "a search for a fragment's poses with the learned potential PET-MAD (113 atoms): 436 s on 16 vCPUs (Intel Xeon).", "r²SCAN+rVV10 single point on a slab in our DFT code, with a search for lower electronic states, 2 runs (111 to 113 atoms): 198 to 309 s each on 16 vCPUs (AMD EPYC).", "optB88-vdW single point on a slab in our DFT code, with a search for lower electronic states, 2 runs (111 to 113 atoms): 78 to 160 s each on 16 vCPUs (AMD EPYC, Intel Xeon).", "RPBE single point on a slab in our DFT code, with a search for lower electronic states, 2 runs (111 to 113 atoms): 93 to 101 s each on 16 vCPUs (AMD EPYC, Intel Xeon).", "rev-vdW-DF2 force constants of an adsorbate by finite differences in our DFT code (113 atoms): 321 s on 16 vCPUs (AMD EPYC)."]}